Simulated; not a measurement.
{"formula": "Mg14MnVO16", "space_group": "P4/mmm", "property": "dielectric response", "method": {"name": "r²SCAN+U (U = 1.7 eV on Mn and 1 eV on V) finite displacements for the vibrations and the Born charges, by forces and Berry phases, and HSE06 perturbation theory for the electronic permittivity, at 0 K, in its magnetic order", "program": "dft", "known_error": "In our tests of this method on magnetic insulators in which HSE06 gave a value, most of them with a U, the electronic permittivity was typically 5% from the measured one (12 crystals, whose mean errors reached 10%), and the static one typically 7% (15, many measured at room temperature, whose mean errors reached 21%)."}, "notes": ["Perturbation theory here doesn't take r²SCAN with spin, so the electronic permittivity is HSE06's, on the same structure.", "But for a few atoms, the crystal's cell is nearly 16 copies of a smaller one. The smaller cell's bands and phonon branches are folded into this one's zone, so a gap may be direct, or a state or mode lie at Γ, only by that folding.", "The indices and the reflectance, at normal incidence, hold well below the gap and above the vibrations, and the polarisability is by Clausius and Mossotti's relation. A single permittivity is a mean over directions, and the single index and the reflectance follow from the mean electronic permittivity. The principal indices are listed lowest first, and the birefringence is their spread.", "Tensors have x along a and y in the plane of a and b, and a Born tensor is that of the atom at its site's listed position, with a row for each direction of the field. An element's sites are numbered in the structure's order.", "The listed frequencies are harmonic, at Γ and transverse, with each degenerate set given once. Stability away from Γ wasn't calculated.", "The remaining notes are on the crystal's structure and ground state.", "In our tests on oxides, the gap in r²SCAN with a U missed measured ones by 0.5 eV on average, and was about as often too wide as too narrow.", "r²SCAN+U can choose the wrong magnetic order, or give one to a crystal that really has none."], "caution": "The crystal's structure or ground state is in some doubt; see the notes after the results.", "structure": {"cell": {"a": 8.465, "c": 4.233}, "sites": [["Mg", "2e", 0, 0.5, 0.5], ["Mg", "4k", 0.2506, 0.2506, 0.5], ["Mg", "4l", 0.2521, 0, 0], ["Mg", "4n", 0.2492, 0.5, 0], ["Mn", "1b", 0, 0, 0.5], ["V", "1d", 0.5, 0.5, 0.5], ["O", "1a", 0, 0, 0], ["O", "1c", 0.5, 0.5, 0], ["O", "2f", 0, 0.5, 0], ["O", "4j", 0.25, 0.25, 0], ["O", "4m", 0.2568, 0, 0.5], ["O", "4o", 0.2462, 0.5, 0.5]], "relaxed_in": "r²SCAN+U (U = 1.7 eV on Mn and 1 eV on V)", "starting_structure": "a calculated one from the Materials Project"}, "values": {"static_permittivity": 10.3, "electronic_permittivity": 3.19, "ionic_permittivity": 7.08, "refractive_index": 1.79, "principal_refractive_indices": [1.78, 1.78, 1.798], "birefringence": 0.017, "reflectance_below_the_gap": 0.08, "electronic_polarisability_Å3_per_formula_unit": 30.6, "static_permittivity_tensor": [[10.2, 0, 0], [0, 10.2, 0], [0, 0, 10.4]], "electronic_permittivity_tensor": [[3.17, 0, 0], [0, 3.17, 0], [0, 0, 3.23]], "born_charges_e": [{"site": "Mg1", "mean": 2.08, "tensor": [[2.17, 0, 0], [0, 2.09, 0], [0, 0, 1.98]]}, {"site": "Mg2", "mean": 2.01, "tensor": [[2.03, 0.17, 0], [0.17, 2.03, 0], [0, 0, 1.97]]}, {"site": "Mg3", "mean": 2.0, "tensor": [[2.01, 0, 0], [0, 1.99, 0], [0, 0, 2.01]]}, {"site": "Mg4", "mean": 2.01, "tensor": [[2.04, 0, 0], [0, 1.96, 0], [0, 0, 2.04]]}, {"site": "Mn", "mean": 2.22, "tensor": [[2.17, 0, 0], [0, 2.17, 0], [0, 0, 2.32]]}, {"site": "V", "mean": 1.66, "tensor": [[1.6, 0, 0], [0, 1.6, 0], [0, 0, 1.8]]}, {"site": "O1", "mean": -2.08, "tensor": [[-1.84, 0, 0], [0, -1.84, 0], [0, 0, -2.55]]}, {"site": "O2", "mean": -1.94, "tensor": [[-1.58, 0, 0], [0, -1.58, 0], [0, 0, -2.68]]}, {"site": "O3", "mean": -2.04, "tensor": [[-2.08, 0, 0], [0, -2.06, 0], [0, 0, -1.98]]}, {"site": "O4", "mean": -1.99, "tensor": [[-1.99, -0.07, 0], [-0.07, -1.99, 0], [0, 0, -1.99]]}, {"site": "O5", "mean": -2.05, "tensor": [[-2.24, 0, 0], [0, -1.97, 0], [0, 0, -1.95]]}, {"site": "O6", "mean": -1.97, "tensor": [[-2.29, 0, 0], [0, -1.82, 0], [0, 0, -1.82]]}], "infrared_active_frequencies_cm-1": [171, 183, 229, 231, 277, 286, 295, 302, 321, 327, 349, 368, 379, 381, 390, 406, 409, 415, 425, 430, 440, 440, 466, 498, 498, 531, 532, 541, 576, 594], "permittivity_that_each_adds": [0.03, 0.08, 0.0, 0.0, 0.0, 0.0, 0.11, 0.0, 0.17, 0.05, 0.24, 0.0, 2.13, 0.24, 3.46, 0.03, 0.01, 0.02, 0.01, 0.01, 0.0, 0.0, 0.24, 0.05, 0.01, 0.09, 0.03, 0.06, 0.0, 0.0], "other_optical_frequencies_cm-1": [205, 213, 216, 220, 254, 260, 286, 313, 319, 322, 322, 334, 339, 353, 365, 368, 369, 371, 392, 399, 400, 401, 407, 417, 418, 426, 433, 446, 460, 470, 475, 484, 493, 494, 572, 615, 631, 635], "highest_polar_longitudinal_frequency_cm-1": 707}, "ground_state": {"method": "r²SCAN+U", "program": "dft", "energy_above_hull_meV_per_atom": 20, "magnetic_order": "antiferromagnetic"}, "notes_on_the_results": {"notes": ["Of the 7.08 that the ions add to the mean permittivity, 3.46 comes from the vibration at 390 cm⁻¹ (kinetic energy 56% O and 43% Mg) and 2.13 from that at 379 cm⁻¹ (61% O and 39% Mg). The lowest vibration that adds 0.1 or more is at 295 cm⁻¹ (44% Mg, 27% V, 19% O and 10% Mn), and adds 0.11. The polar vibrations' mean frequency, weighted by what each adds and taken over inverse squares, is 377 cm⁻¹.", "The lowest optical vibration's kinetic energy is 50% Mn, 19% V, 17% O and 14% Mg, and the highest one's 75% O and 25% Mg.", "The structure's symmetry forbids piezoelectricity.", "For comparison, the crystal was relaxed again and calculated wholly in PBEsol, with a U of 3.9 eV on Mn and 2.4 eV on V. Its volume there is 0.5% larger. Its gap on the k-mesh is then 1.90 eV. That gives a mean electronic permittivity of 3.51 and a static one of 10.9, with the lowest vibration at 165 cm⁻¹. That relaxation, and any run in PBEsol with phonons or Berry phases, count in this record's times, but not in its values.", "The remaining notes are on the crystal's structure and ground state.", "The lowest calculated mixture of competing phases rests on the fitted energy of Mn, with which that metal's compounds are usually off by 0.1 eV for each of its atoms, and seldom by over 0.3. Alloys and other metal-rich compounds of Mn are left out in r²SCAN+U, and one of them might lower the mixture."]}, "run_times": {"this_property": ["r²SCAN+U finite-difference Γ-point phonons with their ground state (64 atoms, 36 k-points, spin-polarised): 22 min on 16 vCPUs (Intel Xeon).", "r²SCAN+U single point with Berry-phase polarisation, 31 runs (64 atoms, 4×4×4 k-mesh, spin-polarised): 21 s to 4.1 min each on 16 vCPUs, summing to 64 min.", "HSE06 single point (64 atoms, 3×3×3 k-mesh, spin-polarised): 89 s on 16 vCPUs (AMD EPYC).", "HSE06 DFPT permittivity and Born charges with their ground state (64 atoms, 3×3×3 k-mesh, further k-points of its own for the field's response, spin-polarised): 34 min on 32 vCPUs (AMD EPYC).", "PBEsol+U single point, 2 runs (64 atoms, spin-polarised): 20 s (3×3×3 k-mesh) and 45 s (5×5×5 k-mesh) on 16 vCPUs (Intel Xeon).", "PBEsol+U relaxation (64 atoms, 3×3×3 k-mesh, spin-polarised, 5 steps): 22 s on 16 vCPUs (Intel Xeon).", "PBEsol+U single point with band energies, 3 runs (64 atoms, 5×5×5 k-mesh, spin-polarised): from 25 s (bands at 9 k-points) to 82 s (bands at 19 k-points) on 16 vCPUs, summing to 2.9 min.", "PBEsol+U DFPT Γ-point phonons, permittivity and Born charges with their ground state (64 atoms, 36 k-points, further k-points of its own for the field's response, spin-polarised): 8.5 min on 16 vCPUs (Intel Xeon).", "Together these used 45 vCPU-hours."]}}